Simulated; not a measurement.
{"property": "hyperfine couplings of a paramagnetic defect, as ESR and ENDOR would see them", "host": "silicon", "formula": "Si", "defect": "Ga on a site of Si next to an interstitial Mn", "symbol": "Ga_Si–Mn_i", "charge": 1, "spin_S": "5/2", "method": "Every coupling is calculated by DFT, and not measured, in the plane-wave PAW program VASP 6.6.1 (a patched build), with the tensors as in Szász, Hornos, Marsman and Gali (Phys. Rev. B 88, 075202). Each is under its method's name: the screened hybrid HSE06; DD-PBE0, an unscreened hybrid with a share of 1/ε∞ = 0.089 of exact exchange (with ε∞ from HSE06 in our DFT code); the meta-GGA r²SCAN; or the GGA PBEsol. With less exact exchange a trapped carrier tends to spread further. The cell has 216 sites, on r²SCAN's lattice from our DFT code, with the Γ point alone, a cutoff of 400 eV and the PAW files Ga_GW, Mn_pv and Si_GW. The starting structure and the spin came from an earlier search over sites, shapes and spins, in r²SCAN and HSE06 in our DFT code. HSE06 relaxed it at that spin, aiming at forces under 0.05 eV/Å. Each method was then made self-consistent at that one structure and spin, from HSE06's orbitals. To show the one k-point's error, which is probably smaller in the hybrids, PBEsol was also run on a 2×2×2 Monkhorst–Pack mesh. The contact term includes VASP's perturbative term for the core's polarisation at Mn, which VASP finds with a GGA's potential in every method. It leaves out the frozen core's polarisation at Ga and Si. No quadrupole coupling is given for Ga, as the field gradient there depends too much on the PAW file or on spin–orbit coupling. No zero-field splitting is given, since this method can't give one for spins on heavier atoms or on separate anions. The calculation is scalar-relativistic, with no spin–orbit coupling, and so has no g shift and no orbital term. It has no vibrations either. Nuclear spins, moments and abundances are from EasySpin's table, after Stone (IAEA INDC(NDS)-0658 and 0650).", "lab_check": "For transition-metal guests' own nuclei, the method missed its check against 28 measured couplings: HSE06's median error in a coupling's size was 39%, with 8 within 30%. DD-PBE0's was 39%, r²SCAN's 51% and PBEsol's 48%. Even the 16 d³ and d⁵ ions of V to Fe, which have little orbital moment, were all too small in size in HSE06, by 30 to 57%. The 5 d⁷ and d⁸ ions of Co, Ni and Cu, whose orbital term is left out, were all too large, by 15 to 216%. For nuclei other than transition-metal guests' own, the method passed its check against 73 measured couplings of 45 centres: HSE06's median error in a coupling's size was 7%, with 65 within 30%. DD-PBE0's was 7%, r²SCAN's 10% and PBEsol's 19%. HSE06's median error in 16 measured quadrupole couplings' sizes was 8%, and 58 of 71 centres had the point group of their source's model. Signs weren't checked, and many of the measured values were read from abstracts or from others' tables. Another 8 measured centres have no finished calculation.", "known_error": "In tests in HSE06 on a few centres, the largest coupling of the atom with the most spin changed by up to 7% in a cell twice as large (5 centres, in SiC, AlN, Si₃N₄ and HfO₂), by up to 3% with a higher cutoff and finer grids (9 centres), and by under 1% when relaxed further (10). In the first two of those tests, weaker couplings changed by up to 11% and 6%. All of those were at the Γ point. For five more centres in smaller cells of InGaZnO₄, In₂O₃ and ZnO, three of them at a mean-value point, the higher cutoff and finer grids changed none by over 4%. In narrower gaps the spin reaches further, and the errors are larger: for Se⁺ in Si, in PBEsol, 512 sites on a mesh changed the nearest Si's coupling by about 20%, and a weaker one by over a factor of two. Each PAW file was tested on a few small radicals or free ions, against all-electron X2C in PySCF in the same functional, with the coupling's operator by our own code. Each isotope below has VASP's error in a for the worst test with s-like spin, and for the worst with pure p or d spin, whose a comes from polarisation alone, where there was such a test. Those errors are percentages of the all-electron HSE06 value, and a positive one lies on the side away from zero. With p or d spin, much of r²SCAN's and PBEsol's difference from HSE06 in a is this error in the core's treatment, so b and the atoms' spins compare the functionals more fairly. The field gradients weren't tested in that way. Quadrupole couplings of B, Zn, Ga, Ge and In may be somewhat off. Searching 61 defects again, with three times the random moves, found a lower state at 7 of their 183 stable charges (4%).", "definitions": "Couplings are for H = S·A·I, with the state's whole spin S, and include the sign of the isotope's magnetic moment. The isotropic part a is the contact term. The axial part b is half of the dipolar principal value of largest size, so an axial tensor has a + 2b along its axis and a − b across it. At g = 2, 28.0 MHz splits a line by 1 mT. Vzz is the electric field gradient's principal value of largest size, and η is |Vxx − Vyy|/|Vzz|. In the methods other than HSE06, b and Vzz are from the principal values whose axes lie nearest to HSE06's. An atom's spin is the net spin, in electrons, of all the space that is nearer to it than to any other atom, so a vacancy's is shared among its neighbours. The parts by angular momentum are those within its PAW sphere, which misses much of a diffuse orbital and can take in some of a neighbour's. Places are in Å from the defect's middle. They and the axes are in the Cartesian frame of the primitive cell below. A small v is a vacancy.", "notes": ["Spin lies in the d shell of Mn. Except in high-spin d⁵ and octahedral d³, the missing orbital term can change its couplings by up to a factor of three, or even their sign."], "structure_in_HSE06": {"in_words": "One Mn lies between the sites, with 1 Ga at 2.47 Å and 9 Si at 2.52 to 2.82 Å. One Ga lies on a 4-fold site of Si, with 4 Si at 2.33 to 2.49 Å and 1 Mn at 2.47 Å. Those two atoms are 2.47 Å apart.", "atoms_as_element_x_y_z_spin": ["Mn -0.71 -0.71 0.71 4.21", "Ga 0.71 0.71 -0.71 0.05", "Si 2.06 2.06 -2.06 0.00", "Si -0.79 -0.79 -2.00 0.05", "Si 2.00 -0.79 0.79 0.05", "Si -0.79 2.00 0.79 0.05", "Si 0.66 -2.21 2.20 0.05", "Si -2.21 0.66 2.20 0.05", "Si -2.20 -2.20 -0.66 0.05", "Si -0.77 -0.77 3.53 0.03", "Si -3.53 -0.77 0.77 0.03", "Si -0.77 -3.53 0.77 0.03"]}, "spin_on_all_atoms_by_element": {"HSE06": {"Ga": 0.05, "Mn": 4.21, "Si": 0.73}, "DD-PBE0": {"Ga": 0.07, "Mn": 3.88, "Si": 1.05}, "r²SCAN": {"Ga": 0.07, "Mn": 3.94, "Si": 0.99}, "PBEsol": {"Ga": 0.09, "Mn": 3.45, "Si": 1.46}, "PBEsol on the mesh": {"Ga": 0.09, "Mn": 3.58, "Si": 1.33}}, "isotopes": {"⁵⁵Mn": {"I": "5/2", "γ/2π_MHz/T": 10.529, "Q_barn": 0.33, "natural_abundance_percent": 100.0, "tests_on_radicals": {"with pure d spin": {"all_electron_a_in_HSE06_MHz": -291, "VASP's_error_percent": {"HSE06": -9, "r²SCAN": 13, "PBEsol": 0}}}}, "⁶⁹Ga": {"I": "3/2", "γ/2π_MHz/T": 10.248, "Q_barn": 0.171, "natural_abundance_percent": 60.108, "tests_on_radicals": {"with s-like spin": {"all_electron_a_in_HSE06_MHz": 1783, "VASP's_error_percent": {"HSE06": 1, "r²SCAN": -4, "PBEsol": 1}}, "with pure p spin": {"all_electron_a_in_HSE06_MHz": -310, "VASP's_error_percent": {"HSE06": 6, "r²SCAN": 39, "PBEsol": 2}}, "VASP's_error_in_b_in_HSE06_percent": 3}}, "²⁹Si": {"I": "1/2", "γ/2π_MHz/T": -8.465, "natural_abundance_percent": 4.6832, "tests_on_radicals": {"with s-like spin": {"all_electron_a_in_HSE06_MHz": -416, "VASP's_error_percent": {"HSE06": 1, "r²SCAN": -5, "PBEsol": 2}}, "with pure p spin": {"all_electron_a_in_HSE06_MHz": -145, "VASP's_error_percent": {"HSE06": 3, "r²SCAN": -15, "PBEsol": 8}}, "VASP's_error_in_b_in_HSE06_percent": -1}}}, "about_the_shells": "No symmetry was imposed on the runs. The approximate point group has those of the crystal's operations that keep the nearby atoms within 0.07 Å (0.2 Å in a flexible network, if its bonds match), and the main spins and their couplings within 15%, in HSE06 or on a mesh if one was run. Spins and tensors are averaged over it, since the supercell and its k-point often have less symmetry than the defect. Where they split like nuclei by more than that, the group found is too low. A shell is the nuclei of one element that lie about as far from the defect's middle and whose principal values match within about 5% of the largest, by symmetry or by chance. Its values are their mean, and its place, neighbours and axis are those of one of them. Only the defect's own atoms, those with the most spin and the most strongly coupled are given, and none that lies nearly as close to the defect's image in the next cell. The values are for one frozen structure, whose spin can be gathered on fewer atoms than ESR finds. A real centre that hops or tunnels between like distortions shows their average, and one on another of the host's sites may differ.", "approximate_point_group": "C3v", "shells": [{"nucleus": "⁵⁵Mn", "count": 1, "role": "the defect's own and the one with the most spin in HSE06", "place_Å": "-0.71 -0.71 0.71", "neighbours": "1 Ga at 2.47 Å and 9 Si at 2.52 to 2.82 Å", "spin_on_each_atom": {"HSE06": 4.214, "DD-PBE0": 3.879, "r²SCAN": 3.941, "PBEsol": 3.446, "PBEsol on the mesh": 3.584}, "spin_in_its_sphere_in_HSE06": {"s": 0.029, "p": 0.031, "d": 4.031}, "isotropic_a_MHz": {"HSE06": -89.9, "DD-PBE0": -76.0, "r²SCAN": -46.1, "PBEsol": -66.4, "PBEsol on the mesh": -65.8}, "core's_part_of_a_in_HSE06_MHz": -207, "axial_b_MHz": {"HSE06": -0.79, "DD-PBE0": -1.64, "r²SCAN": -1.32, "PBEsol": -1.96, "PBEsol on the mesh": -1.81}, "principal_values_in_HSE06_MHz": [-91.5, -89.2, -89.2], "axis_of_b_in_HSE06": "0.58 0.58 -0.58", "quadrupole_coupling_eQVzz/h_MHz": {"HSE06": -11.7, "DD-PBE0": -13.8, "r²SCAN": -12.9, "PBEsol": -13.2, "PBEsol on the mesh": -13.6}, "η_in_HSE06": 0.0}, {"nucleus": "⁶⁹Ga", "count": 1, "role": "the defect's own", "place_Å": "0.71 0.71 -0.71", "from_the_nearest_atom_with_the_most_spin_Å": 2.47, "neighbours": "4 Si at 2.33 to 2.49 Å and 1 Mn at 2.47 Å", "spin_on_each_atom": {"HSE06": 0.052, "DD-PBE0": 0.073, "r²SCAN": 0.067, "PBEsol": 0.092, "PBEsol on the mesh": 0.086}, "spin_in_its_sphere_in_HSE06": {"s": -0.005, "p": 0.03, "d": 0.01}, "isotropic_a_MHz": {"HSE06": -16.1, "DD-PBE0": -14.3, "r²SCAN": -13.4, "PBEsol": -9.8, "PBEsol on the mesh": -11.7}, "axial_b_MHz": {"HSE06": -2.93, "DD-PBE0": -3.38, "r²SCAN": -3.59, "PBEsol": -3.44, "PBEsol on the mesh": -3.34}, "principal_values_in_HSE06_MHz": [-22.0, -13.2, -13.2], "axis_of_b_in_HSE06": "0.58 0.58 -0.58"}, {"nucleus": "²⁹Si", "count": 3, "place_Å": "-0.79 -0.79 -2.00", "from_the_nearest_atom_with_the_most_spin_Å": 2.71, "neighbours": "3 Si at 2.35 to 2.40 Å, 1 Ga at 2.49 Å and 1 Mn at 2.71 Å", "spin_on_each_atom": {"HSE06": 0.053, "DD-PBE0": 0.071, "r²SCAN": 0.069, "PBEsol": 0.081, "PBEsol on the mesh": 0.078}, "spin_in_its_sphere_in_HSE06": {"s": 0.003, "p": 0.018, "d": 0.001}, "isotropic_a_MHz": {"HSE06": -5.45, "DD-PBE0": -5.21, "r²SCAN": -6.3, "PBEsol": -4.49, "PBEsol on the mesh": -5.47}, "axial_b_MHz": {"HSE06": -1.58, "DD-PBE0": -1.91, "r²SCAN": -1.92, "PBEsol": -2.05, "PBEsol on the mesh": -1.91}, "principal_values_in_HSE06_MHz": [-8.62, -4.14, -3.59], "axis_of_b_in_HSE06": "0.71 0.71 0.08"}, {"nucleus": "²⁹Si", "count": 3, "place_Å": "-0.77 -3.53 0.77", "from_the_nearest_atom_with_the_most_spin_Å": 2.82, "neighbours": "4 Si at 2.36 to 2.42 Å and 1 Mn at 2.82 Å", "spin_on_each_atom": {"HSE06": 0.031, "DD-PBE0": 0.04, "r²SCAN": 0.038, "PBEsol": 0.047, "PBEsol on the mesh": 0.045}, "spin_in_its_sphere_in_HSE06": {"s": 0.002, "p": 0.01, "d": 0.002}, "isotropic_a_MHz": {"HSE06": -4.53, "DD-PBE0": -4.09, "r²SCAN": -4.89, "PBEsol": -3.46, "PBEsol on the mesh": -4.22}, "axial_b_MHz": {"HSE06": -0.81, "DD-PBE0": -0.99, "r²SCAN": -1.0, "PBEsol": -1.08, "PBEsol on the mesh": -0.97}, "principal_values_in_HSE06_MHz": [-6.16, -4.16, -3.28], "axis_of_b_in_HSE06": "0.71 0.00 0.71"}, {"nucleus": "²⁹Si", "count": 3, "place_Å": "-2.20 -2.20 -0.66", "from_the_nearest_atom_with_the_most_spin_Å": 2.52, "neighbours": "4 Si at 2.34 to 2.42 Å and 1 Mn at 2.52 Å", "spin_on_each_atom": {"HSE06": 0.045, "DD-PBE0": 0.065, "r²SCAN": 0.06, "PBEsol": 0.087, "PBEsol on the mesh": 0.083}, "spin_in_its_sphere_in_HSE06": {"s": -0.002, "p": 0.01, "d": 0.005}, "isotropic_a_MHz": {"HSE06": 3.96, "DD-PBE0": 4.0, "r²SCAN": 2.65, "PBEsol": 3.09, "PBEsol on the mesh": 2.55}, "axial_b_MHz": {"HSE06": 0.8, "DD-PBE0": 0.95, "r²SCAN": 1.0, "PBEsol": 1.02, "PBEsol on the mesh": 0.95}, "principal_values_in_HSE06_MHz": [5.56, 3.16, 3.15], "axis_of_b_in_HSE06": "0.58 0.58 0.58"}, {"nucleus": "²⁹Si", "count": 3, "place_Å": "-3.56 -3.56 -2.00", "from_the_nearest_atom_with_the_most_spin_Å": 4.86, "neighbours": "4 Si at 2.34 to 2.36 Å", "spin_on_each_atom": {"HSE06": 0.022, "DD-PBE0": 0.029, "r²SCAN": 0.028, "PBEsol": 0.034, "PBEsol on the mesh": 0.035}, "spin_in_its_sphere_in_HSE06": {"s": 0.002, "p": 0.009, "d": 0.001}, "isotropic_a_MHz": {"HSE06": -3.91, "DD-PBE0": -4.05, "r²SCAN": -4.85, "PBEsol": -3.85, "PBEsol on the mesh": -4.58}, "axial_b_MHz": {"HSE06": -0.75, "DD-PBE0": -0.95, "r²SCAN": -0.94, "PBEsol": -1.03, "PBEsol on the mesh": -0.98}, "principal_values_in_HSE06_MHz": [-5.41, -3.16, -3.15], "axis_of_b_in_HSE06": "0.58 0.58 0.57"}, {"nucleus": "²⁹Si", "count": 3, "place_Å": "-4.87 -2.15 2.14", "from_the_nearest_atom_with_the_most_spin_Å": 4.62, "neighbours": "4 Si at 2.35 to 2.36 Å", "spin_on_each_atom": {"HSE06": 0.007, "DD-PBE0": 0.009, "r²SCAN": 0.008, "PBEsol": 0.011, "PBEsol on the mesh": 0.011}, "spin_in_its_sphere_in_HSE06": {"s": 0.001, "p": 0.002}, "isotropic_a_MHz": {"HSE06": -1.52, "DD-PBE0": -1.82, "r²SCAN": -1.96, "PBEsol": -2.2, "PBEsol on the mesh": -2.47}, "axial_b_MHz": {"HSE06": -0.26, "DD-PBE0": -0.29, "r²SCAN": -0.27, "PBEsol": -0.29, "PBEsol on the mesh": -0.27}, "principal_values_in_HSE06_MHz": [-2.05, -1.3, -1.23], "axis_of_b_in_HSE06": "0.77 0.45 -0.45"}, {"nucleus": "²⁹Si", "count": 6, "place_Å": "3.32 -2.15 -0.59", "from_the_nearest_atom_with_the_most_spin_Å": 4.48, "neighbours": "4 Si at 2.35 to 2.36 Å", "spin_on_each_atom": {"HSE06": 0.007, "DD-PBE0": 0.01, "r²SCAN": 0.008, "PBEsol": 0.012, "PBEsol on the mesh": 0.012}, "spin_in_its_sphere_in_HSE06": {"s": 0.001, "p": 0.001, "d": 0.001}, "isotropic_a_MHz": {"HSE06": -1.24, "DD-PBE0": -1.45, "r²SCAN": -1.56, "PBEsol": -1.65, "PBEsol on the mesh": -2.1}, "axial_b_MHz": {"HSE06": -0.24, "DD-PBE0": -0.26, "r²SCAN": -0.24, "PBEsol": -0.26, "PBEsol on the mesh": -0.24}, "principal_values_in_HSE06_MHz": [-1.72, -1.06, -0.95], "axis_of_b_in_HSE06": "0.81 -0.38 -0.46"}], "agreement_between_methods": {"about": "Each is against HSE06. The overlap is 1 − Σ|s − s′|/Σ(|s| + |s′|) over all atoms, and is 1 where their spins are the same. The counts and the mean are over the shells above that have a principal value of 5 MHz or more in HSE06, and the mean is of the changes' sizes, in the principal value whose axis lies nearest to that of HSE06's largest.", "DD-PBE0": {"overlap_of_the_atoms'_spins": 0.93, "shells_with_the_same_sign_of_a": "6 of 6", "same_strongest_shell": true, "mean_change_in_the_largest_principal_value_percent": 7}, "r²SCAN": {"overlap_of_the_atoms'_spins": 0.94, "shells_with_the_same_sign_of_a": "6 of 6", "same_strongest_shell": true, "mean_change_in_the_largest_principal_value_percent": 21}, "PBEsol": {"overlap_of_the_atoms'_spins": 0.85, "shells_with_the_same_sign_of_a": "6 of 6", "same_strongest_shell": true, "mean_change_in_the_largest_principal_value_percent": 12}}, "host_crystal": {"space_group": "Fd-3m", "primitive_cell_Å": ["0.0000 2.7221 -2.7221", "-2.7221 -2.7221 0.0000", "0.0000 2.7221 2.7221"], "supercell_matrix": [[-3, -6, -3], [-3, 0, 3], [-3, 0, -3]], "nearest_image_Å": 16.3}, "run_times": ["a rough start in PBEsol or PBEsol+U, an HSE06 relaxation, and the couplings in HSE06 and then in the three other methods, and in PBEsol on a mesh, in VASP (217 atoms): 6,354 s on 32 vCPUs (AMD EPYC)."]}